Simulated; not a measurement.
{"property": "core-level binding energies and their shifts (XPS)", "surface": "bare diamond(100), with symmetric dimers (2×1)", "species": "Hacac (acetylacetone (enol)), adsorbed whole. 1 of its O is bonded to 1 C of the surface; 3 of its C are each bonded to 1 C of the surface. Within the adsorbate 1 O–H bond opened and 1 O–H bond formed.", "structure_from": "r²SCAN+rVV10 in our DFT code relaxed it, after a search with a learned potential. It's the lowest structure found in which the adsorbate stays whole, but the search also met a lower product of a reaction. In that functional it lies at -5.20 eV from the clean slab and the free adsorbate.", "series": ["Core levels after adsorption of Hacac on the bare (100) faces of group IV, changing the crystal"], "slab": "The slab was cut from the bulk crystal, with 8 atomic layers and a back of H-ended dimers. The lowest 3 layers and their H are held. Here its cell has 133 C, 24 H and 2 O in all, on 1.01 nm², which makes 0.99 of the added species per nm².", "definition": "A binding energy is the energy that takes one electron out of that atom's core shell, with the other electrons relaxed and the nuclei held, as in the main line of an X-ray photoelectron spectrum (XPS). It counts from the clean face's vacuum level, with the substrate's own lines held where they are on the clean face, as spectra are aligned in practice. A measured spectrum counts from the sample's Fermi level, and so lies several eV lower, so it's the distances between the lines here, the substrate's included, that compare with one. A shift is this line less the other, so that a positive one is a higher binding energy. Its initial-state part is the change in the depth of the shell's Kohn–Sham level without a hole, and its final-state part is the rest, which is negative where the hole is better screened. Satellites, multiplets and vibrations are left out.", "method": "Plane-wave PAW DFT in VASP 6.6.1, in r²SCAN, HSE06 and PBEsol, all on that one structure, with a cutoff of 450 eV, real-space projectors, Gaussian smearing of 0.05 eV, a shifted 2×2 mesh, and the Coulomb kernel cut off across the vacuum. The PAW files are C, H and O. Each energy is the difference of two self-consistent total energies, with and without the hole (ΔSCF). The hole is spherical and has no spin, and the rest of the core is frozen. The runs have no spin. The electron leaves the slab. Our own classical correction turns the thin slab, with a hole in every cell, into a thick solid with one hole. It treats the hole as a charge in a layered dielectric (after Komsa and Pasquarello, Phys. Rev. Lett. 110, 095505, 2013), whose permittivity is the slab's own answer to a field in r²SCAN. With a hole the bands' fillings are held, with few or no empty bands, so VASP's warnings of too few bands and of their order are expected. The energy is minimised until a step gains under 3 meV, or for at most 16 steps (twice, if those still gain over 30), in PBEsol from the ground state's orbitals, and then in each other functional from the last one's. That aims at the state which grows out of the ground state, though where the hole pulls an empty level down, electrons can drift into it. HSE06 took one point of that mesh, plus r²SCAN's change from there to the whole mesh. Charges are Bader's, from critic2, and count the hole's own. They're only a rough guide to a shift, since a hole makes its atom's basin swell, and the border between two atoms of one element moves easily. So a species' gain of Bader electrons overstates what the hole draws from the slab, most of all where its atom is bonded to the surface. A bond here is a distance within about 0.4 Å of the sum of two covalent radii.", "scale": "The calculation gives only differences, so each functional is made to match one measured line of each element, which no shift depends on: O 1s at 539.9 eV in H2O gas (as given by Ozaki et al., 2016); C 1s at 290.84 eV in CH4 gas (as given by Wang and Chong, 2025).", "known_errors": "Our lab check was on bare and ended faces of Si, Ge, diamond and SiC, small organic molecules on Si and Ge, and bare III–V faces. r²SCAN missed 31 measured shifts between two lines of one element in one sample by 0.12 eV on average, or 25% of their mean size (HSE06 by 0.12 eV and PBEsol by 0.14 eV), and by 0.6 at most, and had the right sign in 24 of the 25 of 0.2 eV or more. It missed 6 distances between lines of unlike elements by 0.17 eV on average, or 0.06% (HSE06 by 0.16 eV and PBEsol by 0.24 eV), and by 0.3 at most. In a change of those from one species or surface to another it missed by 0.23 eV, or 25% of the changes' mean size. That met our own marks. On the molecules by which we chose the PAW files, r²SCAN's shifts differed on average from those of all-electron PySCF, whose whole core relaxes, by 0.03 eV for O (2%; 8 molecules; 0.05 eV in the final-state part alone) and 0.05 eV for C (1%; 10 molecules; 0.03 eV in the final-state part alone). In tests on a few insulators and semiconductors, a line moved by 0.03 eV on average and 0.16 at most with the holes twice as far apart, at the same coverage (21 holes, in PBEsol); by 0.03 eV on average and 0.10 at most with a thicker slab (9 holes, in PBEsol); by 0.01 eV on average and 0.08 at most with a finer k-mesh (15 holes, in PBEsol); by 0.03 eV on average and 0.13 at most with a cutoff of 600 eV and exact projectors (9 holes, in r²SCAN). No shift of a surface species from a free molecule was checked against measurements, and such a one also has the error of the face's vacuum level. The lines are for this coverage, and include the field of the species in the other cells. In three PBEsol tests outside metals, a quarter of the coverage moved a line by 0.14 to 0.37 eV, or 14 to 27% of the species' change to the vacuum level. A line also depends on its structure: bonds 0.02 Å shorter moved one molecule's Hf 4f by 0.22 eV.", "substrate": {"about": "Its own lines are of a hole on one atom near the clean slab's middle, which is only 3 Å under its outermost atoms, moved by their initial-state shifts to the mean of that element's atoms there.", "binding_energy_eV": {"C 1s": {"r²SCAN": 290.95, "HSE06": 291.0, "PBEsol": 291.06}}, "standard_deviation_of_those_atoms'_levels_in_r²SCAN_eV": {"C": 0.3}, "electronic_permittivity_in_the_slab's_middle_in_r²SCAN": 6.2, "change_of_the_vacuum_level_from_the_clean_face's_in_r²SCAN_eV": -0.52}, "lines": [{"line": "O 1s", "atom": "O1", "which_is": "O in Hacac, bonded to C, and to C of the surface", "atoms_like_it_with_itself": 1, "bond_lengths_ang": {"C": [1.48], "surface C": [1.43]}, "hydrogen_bonds": ["accepted from O, 1.78 Å from the H"], "height_over_the_clean_face's_outermost_heavy_atom_ang": 1.3, "binding_energy_eV": {"r²SCAN": 537.98, "HSE06": 537.98, "PBEsol": 538.1}, "shifts": [{"from": "free Hacac's O bonded to C", "eV": {"HSE06": 0.79}, "initial-state_part_in_r²SCAN_eV": 2.23, "final-state_part_in_r²SCAN_eV": -1.46}], "in_r²SCAN": {"bader_charge_without_and_with_the_hole_e": [-1.07, -0.64], "species'_gain_of_bader_electrons_with_the_hole": 0.42, "correction_for_the_hole's_images_already_included_eV": 2.71}}, {"line": "C 1s", "atom": "C2", "which_is": "C in Hacac, bonded to O and 2 C, and to C of the surface", "atoms_like_it_with_itself": 2, "bond_lengths_ang": {"O": [1.41], "C": [1.51, 1.57], "surface C": [1.57]}, "height_over_the_clean_face's_outermost_heavy_atom_ang": 1.6, "binding_energy_eV": {"r²SCAN": 291.82, "HSE06": 291.9, "PBEsol": 291.89}, "shifts": [{"from": "the substrate's own line", "eV": {"r²SCAN": 0.87, "HSE06": 0.9, "PBEsol": 0.83}, "initial-state_part_in_r²SCAN_eV": 0.37, "final-state_part_in_r²SCAN_eV": 0.5}, {"from": "free Hacac's C bonded to O and 2 C (the mean of 2 such atoms, at 292.87 eV in r²SCAN)", "eV": {"r²SCAN": -1.05, "HSE06": -1.15, "PBEsol": -0.96}, "initial-state_part_in_r²SCAN_eV": 0.51, "final-state_part_in_r²SCAN_eV": -1.56}], "in_r²SCAN": {"bader_charge_without_and_with_the_hole_e": [0.59, -0.45], "species'_gain_of_bader_electrons_with_the_hole": 0.7, "range_of_the_like_atoms'_initial-state_shifts_from_this_one_eV": [0.0, 0.23], "correction_for_the_hole's_images_already_included_eV": 2.81}}, {"line": "C 1s", "atom": "C3", "which_is": "C in Hacac, bonded to H and 2 C, and to C of the surface", "atoms_like_it_with_itself": 1, "bond_lengths_ang": {"H": [1.09], "C": [1.57, 1.57], "surface C": [1.59]}, "height_over_the_clean_face's_outermost_heavy_atom_ang": 1.6, "binding_energy_eV": {"r²SCAN": 290.27, "HSE06": 290.35, "PBEsol": 290.35}, "shifts": [{"from": "the substrate's own line", "eV": {"r²SCAN": -0.68, "HSE06": -0.65, "PBEsol": -0.71}, "initial-state_part_in_r²SCAN_eV": -0.96, "final-state_part_in_r²SCAN_eV": 0.28}, {"from": "free Hacac's C bonded to H and 2 C", "eV": {"r²SCAN": 0.13, "HSE06": 0.19, "PBEsol": 0.11}, "initial-state_part_in_r²SCAN_eV": 1.8, "final-state_part_in_r²SCAN_eV": -1.67}], "in_r²SCAN": {"bader_charge_without_and_with_the_hole_e": [0.01, -0.92], "species'_gain_of_bader_electrons_with_the_hole": 0.73, "correction_for_the_hole's_images_already_included_eV": 2.79}}, {"line": "O 1s", "atom": "O4", "which_is": "O in Hacac, bonded to H and C", "atoms_like_it_with_itself": 1, "bond_lengths_ang": {"H": [0.97], "C": [1.41]}, "hydrogen_bonds": ["donated to O, 1.78 Å from the H"], "height_over_the_clean_face's_outermost_heavy_atom_ang": 2.6, "binding_energy_eV": {"r²SCAN": 537.41, "HSE06": 537.38, "PBEsol": 537.44}, "shifts": [{"from": "free Hacac's O bonded to H and C", "eV": {"r²SCAN": -1.27, "HSE06": -1.28, "PBEsol": -1.28}, "initial-state_part_in_r²SCAN_eV": -0.21, "final-state_part_in_r²SCAN_eV": -1.06}], "in_r²SCAN": {"bader_charge_without_and_with_the_hole_e": [-1.23, null], "species'_gain_of_bader_electrons_with_the_hole": 0.4, "correction_for_the_hole's_images_already_included_eV": 2.92}}, {"line": "C 1s", "atom": "C5", "which_is": "C in Hacac, bonded to 3 H and C", "atoms_like_it_with_itself": 1, "bond_lengths_ang": {"H": [1.09, 1.09, 1.09], "C": [1.51]}, "height_over_the_clean_face's_outermost_heavy_atom_ang": 2.1, "binding_energy_eV": {"r²SCAN": 289.72, "HSE06": 289.71, "PBEsol": 289.71}, "shifts": [{"from": "the substrate's own line", "eV": {"r²SCAN": -1.24, "HSE06": -1.29, "PBEsol": -1.35}, "initial-state_part_in_r²SCAN_eV": -2.17, "final-state_part_in_r²SCAN_eV": 0.93}, {"from": "free Hacac's C bonded to 3 H and C (the one at 291.21 eV in r²SCAN, 1.49 Å from its heavy neighbour)", "eV": {"r²SCAN": -1.49, "HSE06": -1.53, "PBEsol": -1.48}, "initial-state_part_in_r²SCAN_eV": 0.14, "final-state_part_in_r²SCAN_eV": -1.63}], "in_r²SCAN": {"bader_charge_without_and_with_the_hole_e": [-0.02, -1.12], "species'_gain_of_bader_electrons_with_the_hole": 0.3, "correction_for_the_hole's_images_already_included_eV": 2.9}}, {"line": "C 1s", "atom": "C6", "which_is": "C in Hacac, bonded to 3 H and C", "atoms_like_it_with_itself": 1, "bond_lengths_ang": {"H": [1.09, 1.09, 1.09], "C": [1.49]}, "height_over_the_clean_face's_outermost_heavy_atom_ang": 2.5, "binding_energy_eV": {"r²SCAN": 290.38, "HSE06": 290.37, "PBEsol": 290.35}, "shifts": [{"from": "the substrate's own line", "eV": {"r²SCAN": -0.58, "HSE06": -0.63, "PBEsol": -0.71}, "initial-state_part_in_r²SCAN_eV": -1.75, "final-state_part_in_r²SCAN_eV": 1.17}, {"from": "free Hacac's C bonded to 3 H and C (the one at 290.88 eV in r²SCAN, 1.50 Å from its heavy neighbour)", "eV": {"r²SCAN": -0.5, "HSE06": -0.57, "PBEsol": -0.53}, "initial-state_part_in_r²SCAN_eV": 0.82, "final-state_part_in_r²SCAN_eV": -1.32}], "in_r²SCAN": {"bader_charge_without_and_with_the_hole_e": [-0.04, -1.14], "species'_gain_of_bader_electrons_with_the_hole": 0.33, "correction_for_the_hole's_images_already_included_eV": 3.0}}, {"line": "C 1s", "atom": "C7", "which_is": "surface C bonded to 3 C, and to C of the species", "atoms_like_it_with_itself": 3, "bond_lengths_ang": {"C": [1.53, 1.55, 1.59], "species C": [1.59]}, "height_over_the_clean_face's_outermost_heavy_atom_ang": 0.1, "binding_energy_eV": {"r²SCAN": 290.39, "HSE06": 290.5, "PBEsol": 290.54}, "shifts": [{"from": "the substrate's own line", "eV": {"r²SCAN": -0.56, "HSE06": -0.5, "PBEsol": -0.52}, "initial-state_part_in_r²SCAN_eV": -0.47, "final-state_part_in_r²SCAN_eV": -0.09}], "in_r²SCAN": {"bader_charge_without_and_with_the_hole_e": [-0.03, -0.91], "range_of_the_like_atoms'_initial-state_shifts_from_this_one_eV": [-0.16, 0.0], "correction_for_the_hole's_images_already_included_eV": 2.57}}, {"line": "C 1s", "atom": "C8", "which_is": "surface C bonded to 3 C, and to O of the species", "atoms_like_it_with_itself": 1, "bond_lengths_ang": {"C": [1.51, 1.54, 1.65], "species O": [1.43]}, "height_over_the_clean_face's_outermost_heavy_atom_ang": 0.1, "binding_energy_eV": {"r²SCAN": 291.83, "HSE06": 291.95, "PBEsol": 291.92}, "shifts": [{"from": "the substrate's own line", "eV": {"r²SCAN": 0.88, "HSE06": 0.95, "PBEsol": 0.86}, "initial-state_part_in_r²SCAN_eV": 0.83, "final-state_part_in_r²SCAN_eV": 0.05}], "in_r²SCAN": {"bader_charge_without_and_with_the_hole_e": [0.48, -0.47], "correction_for_the_hole's_images_already_included_eV": 2.57}}], "agreement_of_the_functionals": {"shifts_whose_sign_they_agree_on": 12, "shifts_whose_sign_they_disagree_on": 0, "their_mean_span": "0.08 eV, or 9% of the shifts' mean size"}, "clean_face's_top_atoms'_binding_energies_in_r²SCAN_eV": ["C bonded to 3 C, 0.0 Å deep: 289.79", "C bonded to 4 C, 0.7 Å deep: 290.90", "C bonded to 4 C, 1.7 Å deep: 290.50", "C bonded to 4 C, 1.5 Å deep: 291.21"], "structure": {"about": "In Å, with z along the outward normal. The atoms with lines are numbered, and the rest of the species and the slab's nearest atoms follow.", "cell_ang": [[10.062, 0.0, 0.0], [0.0, 10.062, 0.0], [0.0, 0.0, 21.0]], "atoms": ["O1 0.00 0.00 0.00", "C2 -0.04 2.61 0.34", "C3 1.42 2.04 0.33", "O4 -0.89 2.01 1.29", "C5 0.00 4.05 0.79", "C6 2.05 -0.36 1.24", "C7 1.95 2.19 -1.16", "C8 -0.40 0.60 -1.23", "C 1.39 0.48 0.19", "H -0.96 4.55 0.63", "H 0.81 4.62 0.34", "H 0.17 4.03 1.87", "H 2.02 2.41 1.15", "H 2.03 -1.41 0.96", "H 3.09 -0.05 1.36", "H 1.54 -0.24 2.20", "H -0.90 1.06 1.11", "C 0.76 0.29 -2.13", "C 0.76 2.60 -2.03", "C -1.71 0.25 -1.96", "C 3.24 2.61 -1.91", "C 1.95 0.60 -1.26", "C -0.44 2.25 -1.14", "C 0.76 1.48 -3.06", "C -1.71 1.46 -2.98", "C 3.24 1.46 -2.99", "C 2.02 5.79 -1.32", "C -0.49 5.80 -1.35", "C 0.76 5.32 -2.02", "C 3.25 0.25 -1.97", "C -1.72 2.61 -1.92", "C 4.52 2.11 -1.28", "C -2.99 0.74 -1.29", "C 0.76 -1.09 -2.84", "C -1.75 -1.09 -2.78", "C 0.76 3.95 -2.81", "C 2.02 7.17 -1.31", "C 3.27 3.94 -2.76", "C -0.49 1.47 -3.88", "C 2.02 1.47 -3.88", "C -1.75 5.31 -2.00"]}, "run_times": ["the ground state of a slab in VASP, in PBEsol and then r²SCAN, with its answer to a field (159 atoms): 587 s on 16 vCPUs (AMD EPYC).", "the ground state of a slab in VASP, in PBEsol and then r²SCAN and then HSE06 (159 atoms): 696 s on 16 vCPUs (AMD EPYC).", "a core hole of a slab in VASP, in PBEsol and then r²SCAN, 8 runs (159 atoms): 243 to 361 s each on 16 vCPUs (AMD EPYC, Intel Xeon).", "a core hole of a slab in VASP, in PBEsol and then r²SCAN and then HSE06, 8 runs (159 atoms): 444 to 902 s each on 16 vCPUs (AMD EPYC, Intel Xeon)."]}